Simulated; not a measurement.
{"formula": "CsCr2TiO8", "space_group": "C2/m", "property": "magnetocrystalline anisotropy and orbital moments", "method": {"name": "r²SCAN with spin–orbit coupling, by second variation with a local stand-in for r²SCAN's exchange–correlation kernel in the spins' response", "program": "dft", "known_error": "On 20 ferromagnetic metals in our tests, given their measured structures and orders, it had the measured easy direction for 15 and the anisotropy constant within a factor of two for 10, but another order can reverse its sign."}, "notes": ["These values belong to the calculated collinear order, which may well not be the real one, and another order would have others.", "The finest k-mesh has 1,568 points, with 121 empty bands and a smearing of 0.1 eV.", "An element's sites are numbered as they come in the structure.", "The remaining notes are on the crystal's structure and ground state.", "r²SCAN+U can choose the wrong magnetic order, or give one to a crystal that really has none."], "caution": "The crystal's structure or ground state is in some doubt; see the notes after the results.", "values": {"anisotropy_constant_MJ_per_m3": null}, "structure": {"cell": {"a": 9.035, "b": 5.504, "c": 8.447, "beta": 94.37}, "sites": [["Cs", "2a", 0, 0, 0], ["Cr", "4i", 0.3635, 0, 0.6945], ["Ti", "2c", 0, 0, 0.5], ["O", "4i", 0.2082, 0, 0.5748], ["O", "4i", 0.3262, 0, 0.8769], ["O", "8j", 0.0387, 0.2488, 0.3423]], "relaxed_in": "r²SCAN+U (U = 1 eV on Cr and 1.4 eV on Ti)", "starting_structure": "a calculated one from the Alexandria database"}, "ground_state": {"method": "r²SCAN+U", "program": "dft", "energy_above_hull_meV_per_atom": 55, "magnetic_order": "ferromagnetic", "kind_of_order_is_decided_in_this_method": false}, "notes_on_the_results": {"notes": ["None of the figures below is given as a value, since it is an oxide or a halide that comes out as a metal, which is often false and then spoils the anisotropy.", "Spin–orbit coupling is added to the collinear state by second variation. In r²SCAN the spin moments within atomic spheres are Cr 0.34, Ti 0.19, O1 −0.04 μB. This calculation leaves out the U, so its moments and gap differ from the ground state's. The net spin moment gives μ₀M = 0.06 T.", "The easiest direction comes out as [1 0 −0.38]. Spins along b cost 0.0121 meV per magnetic atom more, and along [0.39 0 1], the hardest, 0.0268. The barrier between the first two is K = 0.0185 MJ/m³, to within about 0.0018 from the k-points and their smearing.", "Orbital moments within atomic spheres, in second variation, with the spins along [1 0 −0.38] and then along b, and positive where parallel to the atom's spin: Cr −0.010 and −0.006; Ti −0.007 and −0.006 μB.", "The remaining notes are on the crystal's structure and ground state.", "The magnetic order is undecided, since the lowest states are too close to rank with confidence.", "The ground state's Fermi level lies about 0.5 eV above a gap of about 1.7 eV, with 1 electron between them for every 12 atoms.", "The crystal comes out as a metal with its U, which suits insulators: a U favours moments, and an order of charges or orbitals that would open a gap can be missed."]}, "run_times": {"this_property": ["r²SCAN single point with force-theorem magnetic anisotropy, 2 runs (12 atoms, 196 k-points, spin-polarised): 64 s and 3.5 min (1,568-point k-mesh for the non-self-consistent bands) on 16 vCPUs (Intel Xeon).", "pymatgen, Ewald sums of magnetic dipoles: 1 s on 4 vCPUs (Intel Xeon).", "Together these used 73 vCPU-minutes."]}}